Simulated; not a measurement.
{"formula": "Ba4AgAuO6", "space_group": "Cmcm", "property": "point defect", "of": {"defect": "La on Ba's site", "site": ["Ba", "8g", 0.1457, 0.9338, 0.25]}, "method": {"name": "r²SCAN supercell at one k-point, searched from several starting structures in PBEsol, relaxed in VASP, given its energies by single points in our DFT code, corrected for its size, and set against HSE06's band edges", "program": "VASP 6.6.1 for the supercells' structures, with our DFT code for their energies, our DFT code for the band edges and the permittivity, and pydefect 0.10.1 for the correction", "known_error": "Twenty donors' levels were 0.15 eV from measured ones on average, but the seven deeper than 0.1 eV were 0.4 off and the worst 1.4; formation energies were 0.5 eV off for Schottky and Frenkel pairs, nearly all in halides, and a like calculation of neutral oxygen vacancies was 0.8 eV off. All those tests but the oxygen vacancies' had VASP's energies for the supercells, and not our DFT code's. The cells weren't relaxed again in our DFT code, which would usually change the energies only slightly."}, "notes": ["Charges from +1 to −1 were calculated, in a supercell of 72 atoms whose images lie 10.9 Å apart. There, at one mean-value k-point, away from Γ, VASP relaxed twelve defect structures with PBEsol, and then, with r²SCAN, the best at each charge that the defect held. A relaxation stops, often at its first step in the second functional, once it is predicted to gain under 4 meV more in the first or 8 meV in the second, and that gain is counted. One that runs out of steps may have up to 50 meV left. The size correction (after Kumagai and Oba) uses a static permittivity of 12 to 20 by axis. Of two sites it is on the one that is lowest at a charge of +1, by 0.11 eV in PBEsol. Its other charges were started only there, and on another site its levels may differ.", "Where La has a partly filled d or f shell, its levels are less sure, since r²SCAN misplaces such a shell.", "The remaining notes are on the crystal's structure and ground state.", "r²SCAN puts Cu's and Ag's filled d levels too high, so such a compound's gap is typically 0.8 to 1.5 eV too narrow, and can close."], "caution": "Some of these results are doubtful; see the notes after them.", "structure": {"cell": {"a": 13.258, "b": 5.807, "c": 11.431}, "sites": [["Ag", "4c", 0, 0.4052, 0.25], ["Ba", "8e", 0.3536, 0, 0], ["Ba", "8g", 0.1457, 0.9338, 0.25], ["Au", "4a", 0, 0, 0], ["O", "8e", 0.1538, 0, 0], ["O", "8f", 0, 0.27, 0.6089], ["O", "8g", 0.1598, 0.4022, 0.25]], "relaxed_in": "r²SCAN", "starting_structure": "a measured one from the Crystallography Open Database"}, "values": {"host_band_gap_eV": 3.06, "stable_charges": null, "transition_levels": [{"charges": "+1/0", "above_valence_band_eV": null, "below_conduction_band_eV": null}, {"charges": "0/-1", "above_valence_band_eV": null, "below_conduction_band_eV": null}], "formation_energy_with_fermi_level_at_valence_band_top_eV": {"+1": -0.42, "0": null, "-1": 3.77}, "formation_energy_with_fermi_level_in_mid_gap_eV": null, "growth_for_these_energies": {"favours_the_defect": "most", "chemical_potentials_from_elements_at_0_K_eV": {"La": -7.33, "Ba": -4.36}, "in_equilibrium_with": ["solid Ag₄Au₃ from Alexandria", "solid La₂O₃ from the Materials Project", "solid Ba₂AuO₃ (structure by analogy)"]}, "unpaired_electrons": {"+1": 0, "0": 1, "-1": 0}}, "ground_state": {"method": "r²SCAN", "program": "our DFT code", "energy_above_hull_meV_per_atom": 0, "magnetic_order": "none"}, "notes_on_the_results": {"notes": ["Aligned by the mean electrostatic potential, HSE06's valence-band top lies 0.54 eV below r²SCAN's, and its conduction-band bottom 0.34 eV above r²SCAN's, whose gap is 2.18 eV with the supercell's settings. These values leave out spin–orbit coupling, which hardly changes the ground state's gap. Unless it is said below, a deep level stays put while those edges move, so its depth changes by that edge's shift.", "The formation energies and levels are from single points in our DFT code with r²SCAN, at the same k-point, on the structures that VASP relaxed: the perfect cell's and the defect's at charges of +1, 0 and −1, and also as the trapped electron distorts it. The elements' energies are our DFT code's too, as the chemical potentials are. The structures, the spins, the orbitals that decide which states count and the relaxation that follows a capture are VASP's. So are r²SCAN's own gap and band edges above.", "The charges' crossing (+1/−1) lies 2.10 eV above the valence-band top.", "At a charge of +1, it has 7 O at 2.36 to 2.93 Å, where Ba had 7 O at 2.58 to 3.09 Å. At a charge of −1, it has 7 O at 2.24 to 3.00 Å, where Ba had 7 O at 2.58 to 3.09 Å, and one O atom has moved 0.8 Å towards the defect's site. At a charge of 0 the defect has the localised electron. 38% of its orbital is on one Au, with 41% in all on three O nearby. The Au's 4 bonds to O, of 2.00 to 2.04 Å, lengthen by between 0.03 and 0.23 Å.", "The following capture's numbers are only for information, and aren't settled, since the energy of one of its two charges isn't. At a charge of 0 the defect can capture a hole from the valence-band top, which frees 1.99 eV. The atoms then move, by 3.0 amu^½ Å in mass-weighted distance, and give 0.93 eV to phonons, so the emission peaks at 1.06 eV. Of that relaxation, 0.19 eV is the correction for the cell's size, mostly for the ions' polarisation beyond it. The motion and its forces are only those within the cell. By the forces that set off that motion, the phonons' mean energy is 44 meV, and so the Huang–Rhys factor is 21. That makes the band 0.47 eV wide at half its height in the cold, and 0.57 eV at 300 K. The two states' parabolas cross 0.30 eV up, which is the classical barrier to capture without light. Any error in HSE06's gap passes into these energies.", "At a charge of 0 the electron is loosely trapped. In our tests such ones came out up to 1.1 eV deeper than in HSE06, so that charge's energy and levels aren't settled. That charge may be the lowest in mid-gap, so the energy there isn't settled.", "These numbers aren't settled, and are only for information. The charges that came out stable are +1, 0 and −1. With the Fermi level at the valence-band top, the formation energy came out at 1.57 eV at a charge of 0. A localised carrier's energy is from an orbital of the distorted cell without it, and moves with its band edge from r²SCAN to HSE06. Counted from the valence-band top, the runs put the level (+1/0) at 1.99 eV and the level (0/−1) at 2.20 eV. In mid-gap the formation energy came out at 1.11 eV.", "O₂ is taken as no richer than at 1000 K and 1 bar, and all else is at 0 K. With the Fermi level less than 0.42 eV above the valence-band top its energy is below zero, so it would form until it had pushed the Fermi level back.", "Only the nearest neighbours are listed, so longer bonds may be left out. HSE06 often makes so wide a gap too narrow, by a few tenths of an eV or, in the widest, by over 2 eV, so levels may lie further from one edge or both than is given, and one just inside the true gap may be missed. The edges' error also passes into the formation energies of charged states, and of those with a shallow or localised carrier."]}, "run_times": {"this_property": ["Our DFT code, r²SCAN single point (24 atoms, 24 k-points): 23 s on 4 vCPUs (AMD EPYC).", "Our DFT code, HSE06 single point with band energies (24 atoms, 24 k-points, bands at 5 k-points): 4.9 min on 16 vCPUs (AMD EPYC).", "Our DFT code, r²SCAN single point with band energies (24 atoms, 75 k-points, bands at 4 k-points): 11 s on 16 vCPUs (AMD EPYC).", "Our DFT code, r²SCAN DFPT Γ-point phonons, permittivity and Born charges with their ground state (24 atoms, 40 k-points, further k-points of its own for the field's response): 8.4 min on 16 vCPUs (Intel Xeon).", "pydefect, finite-size charge corrections, 16 runs: 2 to 5 s each on 4 vCPUs (AMD EPYC), summing to 45 s.", "Our DFT code, r²SCAN single point, 5 runs (72 atoms, 1 k-point): from 29 s to 2.8 min (spin-polarised) on 4 vCPUs (Intel Xeon), summing to 6.2 min.", "Our DFT code, r²SCAN single point with band energies (24 atoms, 75 k-points, bands at 13 k-points): 87 s on 4 vCPUs (Intel Xeon).", "Its runs, timed or not, include those on the perfect crystal, and any on an element, but not those behind its hull of competing phases."]}}